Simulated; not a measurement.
{"formula": "SrV2O6", "space_group": "C2/m", "property": "point defect", "of": {"defect": "Cl on O's site", "site": ["O", "4i", 0.3184, 0, 0.8488]}, "method": {"name": "DD-RSH-CAM supercell at one k-point, with the atoms held where r²SCAN left them after a search in PBEsol, and corrected for its size", "program": "Our DFT code for the hybrid's energies, with VASP 6.6.1 for the search and the defect's orbitals, our DFT code for the band gap and the permittivities, and pydefect 0.10.1 for the correction", "known_error": "Seventeen donors' levels were 0.19 eV from measured ones on average, but the six deeper than 0.1 eV were 0.4 off and the worst 1.7. Those checks against measurement, and any on this hybrid's levels in the notes, took its energies from VASP, and weren't repeated with our DFT code's, which are used here."}, "notes": ["Only the nearest neighbours are listed, so longer bonds may be left out.", "The remaining notes are on the crystal's structure and ground state.", "In our tests on thirteen oxides of pentavalent V, the gap in r²SCAN was from 13% narrower than the measured one to 30% wider, and more often wider."], "caution": "Some of these results are doubtful; see the notes after them.", "values": {"host_band_gap_eV": 5.3, "stable_charges": [1, 0], "further_charges_may_be_stable": true, "transition_levels": [{"charges": "+1/0", "above_valence_band_eV": 2.11, "below_conduction_band_eV": 3.2}]}, "structure": {"cell": {"a": 9.298, "b": 3.635, "c": 7.397, "beta": 109.35}, "sites": [["Sr", "2a", 0, 0, 0], ["V", "4i", 0.1858, 0, 0.6307], ["O", "4i", 0.0244, 0, 0.6794], ["O", "4i", 0.3019, 0, 0.4355], ["O", "4i", 0.3184, 0, 0.8488]], "relaxed_in": "r²SCAN", "starting_structure": "a calculated one from the Alexandria database"}, "ground_state": {"method": "r²SCAN", "program": "our DFT code", "energy_above_hull_meV_per_atom": 33, "magnetic_order": "none"}, "notes_on_the_results": {"notes": ["The perfect crystal gains by a distortion that a defect or a carrier set off in another calculation, so it is probably unstable at 0 K, and these numbers are for the undistorted form.", "Charges from +1 to −1 were calculated, in a supercell of 72 atoms whose images lie 9.8 Å apart. There, at one mean-value k-point, away from Γ, VASP relaxed eleven defect structures with PBEsol, and then, with r²SCAN, the best at each charge that the defect held. A relaxation stops, often at its first step in the second functional, once it is predicted to gain under 4 meV more in the first or 8 meV in the second, and that gain is counted. One that runs out of steps may have up to 50 meV left. The size correction (after Kumagai and Oba) uses a static permittivity of 9 to 32 by axis. Of three sites it is on the one that is lowest at a charge of +1, by 0.34 and 1.22 eV in PBEsol. Its other charges were started only there, and on another site its levels may differ.", "VASP then ran DD-RSH-CAM on three of the defect's structures and on the perfect cell, with the atoms held. Those are the states that were stable in r²SCAN or might become so, and the hybrid hasn't tested any other charge. The valence-band top is the perfect cell's highest level, moved by r²SCAN's step from its k-point to the true top, and the gap of 5.3 eV is DD-RSH-CAM's by our DFT code. DD-RSH-CAM's share of exact exchange falls from 100% at short range to 22% at long range, which is the inverse of the crystal's electronic permittivity, and is half way between at 0.3 Å. Where a band edge is made of d levels whose shell isn't full, DD-RSH-CAM's gap can be far too wide: by 1 to 3 eV in the monoxides from MnO to NiO (Liu et al., 2020, J. Phys.: Condens. Matter 32, 015502). In our tests it is 0.7 eV too wide in TiO₂, whose shell is empty, and in LiCoO₂, whose cobalt has no moment, it is 6.5 eV where HSE06 gives 4.2. Our DFT code then ran each of VASP's DD-RSH-CAM supercells again, with its own PAW files, starting from VASP's spins, and sought no other spin. The hybrid's energies and forces, the potentials for its size corrections and the perfect cell's levels are all our DFT code's. VASP's runs give only the shapes and heights of the defect's orbitals, which decide whether a state counts, and the atoms' shares of the spin.", "As the Fermi level rises through the gap, the defect's charge goes from +1 to 0. (+1/0) lies 2.11 eV above the valence-band top and 3.20 eV below the conduction-band bottom. No negative state was found to be stable in the gap.", "Counting from the valence-band top, the study from r²SCAN's energies, in HSE06's gap of 4.0 eV, has (+1/0) at 2.52 eV. That puts (+1/0) 1.48 eV below HSE06's conduction-band bottom. That study's figures are by VASP.", "At a charge of +1, it has 1 V at 2.55 Å, 3 Sr at 2.79 to 2.98 Å and 3 O at 2.88 to 2.99 Å, where O had 1 V at 1.67 Å, 2 Sr at 2.48 Å and 3 O at 2.60 to 2.72 Å, and lies 0.4 Å off the site. At a charge of 0, with one unpaired electron and 82% of the atoms' spin on one V, it has 1 V at 2.70 Å, 3 Sr at 2.81 to 2.90 Å and 5 O at 2.90 to 3.30 Å, where O had 1 V at 1.67 Å, 2 Sr at 2.48 Å and 5 O at 2.60 to 3.44 Å, and lies 0.4 Å off the site, and one V atom has moved 0.7 Å away from the defect's site.", "At a charge of 0, DD-RSH-CAM leaves a force of 3.3 eV/Å, net of any in the perfect cell, on an atom, so that state might gain up to some tenths of an eV by relaxing.", "At a charge of −1 the extra electrons spread widely from each of the search's usual starting structures that settled in PBEsol, whose conduction band lies too low. A DX centre isn't ruled out.", "The remaining notes are on the crystal's structure and ground state.", "The crystal lies 33 meV per atom above another structure of this formula, a measured one (COD 1540209) in space group Pnma."]}, "run_times": {"this_property": ["Our DFT code, r²SCAN DFPT permittivity and Born charges with their ground state (9 atoms, 120 k-points, further k-points of its own for the field's response): 13 s on 16 vCPUs (Intel Xeon).", "Our DFT code, RPA@r²SCAN dielectric matrix at one q-point with its ground state (9 atoms, 9 k-points, 1,058 empty bands, 150 eV screening cutoff): 19 s on 16 vCPUs (Intel Xeon).", "Our DFT code, DD-RSH-CAM single point (9 atoms, 100 k-points): 54 s on 16 vCPUs (Intel Xeon).", "Our DFT code, DD-RSH-CAM's screened stand-in single point with band energies (9 atoms, 100 k-points, bands at 2 k-points): 74 s on 16 vCPUs (Intel Xeon).", "Our DFT code, r²SCAN single point (9 atoms, 100 k-points): 10 s on 4 vCPUs (Intel Xeon).", "Our DFT code, HSE06 single point with band energies (9 atoms, 100 k-points, bands at 2 k-points): 44 s on 16 vCPUs (AMD EPYC).", "Our DFT code, r²SCAN single point with band energies (9 atoms, 192 k-points, bands at 4 k-points): 12 s on 4 vCPUs (Intel Xeon).", "Our DFT code, r²SCAN DFPT Γ-point phonons, permittivity and Born charges with their ground state (9 atoms, 120 k-points, further k-points of its own for the field's response): 17 s on 16 vCPUs (AMD EPYC).", "pydefect, finite-size charge corrections, 16 runs: 2 to 3 s each on 4 vCPUs, summing to 34 s.", "Our DFT code, DD-RSH-CAM single point of a supercell, 4 runs (72 atoms, 1 k-point): from 4.7 min to 18 min (spin-polarised) on 4 vCPUs (Intel Xeon), summing to 39 min.", "Its runs, timed or not, include those on the perfect crystal, and the semilocal search for the defect's structures."]}}